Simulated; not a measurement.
{"formula": "SrAgAl", "space_group": "P2_1/c", "property": "electric field gradients and quadrupole couplings", "method": {"name": "r²SCAN", "program": "dft", "known_error": "In our tests on 74 crystals, 83 quadrupole couplings of various elements lay typically 10% from the measured ones, and within 25% four times in five, though small ones can be far off."}, "notes": ["The gradients are for atoms at rest. Vzz is the tensor's principal value of largest size. A coupling is the size of eQVzz/h, for the isotope's tabulated quadrupole moment Q (Stone, IAEA, INDC(NDS)-0833, 2021)."], "caution": "Some of these results are doubtful; see the notes after them.", "values": {"sites": {"Sr": {"Vzz_1e21_V_per_m2": 2.25, "asymmetry": 0.88, "isotope": "87Sr", "quadrupole_coupling_size_MHz": 16.6, "highest_NQR_line_MHz": 2.59}, "Ag": {"Vzz_1e21_V_per_m2": 13.8, "asymmetry": 0.17}, "Al": {"Vzz_1e21_V_per_m2": -1.11, "asymmetry": 0.58, "Vzz_axis": "at 37° to its shortest bond (to Ag)", "isotope": "27Al", "quadrupole_coupling_size_MHz": 3.92, "highest_NQR_line_MHz": 1.11}}}, "structure": {"cell": {"a": 6.389, "b": 6.577, "c": 8.333, "beta": 117.75}, "sites": [["Sr", "4e", 0.2117, 0.1392, 0.3899], ["Ag", "4e", 0.382, 0.6025, 0.3062], ["Al", "4e", 0.2266, 0.624, 0.5515]], "relaxed_in": "r²SCAN", "starting_structure": "a calculated one from the Alexandria database"}, "ground_state": {"method": "r²SCAN", "program": "dft", "energy_above_hull_meV_per_atom": 19, "magnetic_order": "none"}, "notes_on_the_results": {"notes": ["By Löwdin's projections, Al's p orbital along the axis of Vzz holds 0.90 electrons, and the two across it 0.82 each on average. These counts move charge from anions to cations, so they compare only between sites with like neighbours, and to about 0.03 electron. In our tests an imbalance of under 0.2 electron followed the gradient poorly.", "At Sr and Ag, a coarser mesh of k-points may change the gradient by up to a quarter, or by 0.04 × 10²¹ V/m² where it is small.", "Where the asymmetry is near 1, Vzz's sign and axis say little."]}, "run_times": {"this_property": ["r²SCAN single point with electric field gradients, 2 runs (12 atoms): 12 s (300 k-points) and 21 s (640 k-points) on 16 vCPUs (AMD EPYC).", "r²SCAN single point (12 atoms, 300 k-points): 16 s on 16 vCPUs (AMD EPYC).", "Together these used 13 vCPU-minutes."]}}